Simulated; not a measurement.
{"material": "amorphous SiO₂/largely crystalline HfO₂ with an oxide layer of 75% Lu and 25% Ca", "family": "dipole layers between amorphous silica and largely crystalline hafnia", "design": {"dopant": "Ca", "codopant": "Lu", "share": 75}, "added_cations_1e14_per_cm2": {"Ca": 1.81, "Lu": 5.44}, "method": "Learned potentials made this structure. NEP89 quenched the two films, and PET-MAD relaxed them, and then, with every mass set to 25 u, melted the middle of the stack at 5000 K, held it at 3200 K for 4.5 ps, cooled it to 1400 K in 9 ps and then to 100 K, and relaxed it. r²SCAN at 500 eV (PAW, Γ point, dipole correction) then relaxed it for up to 12 steps, towards 0.12 eV/Å. Atoms tagged 0 stayed where the potentials put them, and those tagged 2 moved as one body. The undoped stacks' and crystalline oxides' values were calculated beforehand in the DFT code, with the same PAW files. A threshold shift is the vacuum step of a blank, which is the same stack with a layer of HfO₂, less this stack's.", "check_against_measurements": "This method missed its check: for six elements, differences between mean shifts were 0.32 V off, where 0.25 was allowed and predicting no change gives 0.44. That supports a large change's direction, and not its size. The other quantities are unchecked. No measured shift was compared for Ca. No measured shift was compared for Lu.", "limits": "There is no silicon channel, gate metal or fixed charge, and the layer was put at the interface by hand. The potentials have no explicit long-range electrostatics. PET-MAD's energies favour large dipoles more than r²SCAN's do, so it probably exaggerates differences between layers. The slab's free faces can set its gap. The melt's height is fixed by an assumed volume for each oxide, which the added thickness mostly repeats.", "note": "This is one small glass. Its step scatters from glass to glass by 0.6 to 1.2 V, depending on the layer, so only the mean of many is a prediction. A state's shares are as the DFT code divides it among the atoms, and another division would give other shares.", "zero_of_the_shifts": "The blank only adds HfO₂ to HfO₂, which should shift nothing, yet its vacuum step lies 0.26 ± 0.05 V from that of the stack with no layer, for an unknown cause. So the zero of these shifts is unsure by about that much, and those from the blank were mostly more negative than the measured ones.", "threshold_shift_of_all_cells_V": {"mean": -0.442, "standard_error": 0.078, "cells": 128, "mean_from_the_stack_with_no_layer": -0.178}, "r2SCAN": {"vacuum_step_hafnia_less_silica_eV": -2.331, "slab_gap_eV": 3.122, "highest_filled_state_shares": {"O": 0.95, "Si": 0.04, "Hf": 0.0, "Ca": 0.01, "Lu": 0.0}, "lowest_empty_state_shares": {"O": 0.4, "Si": 0.0, "Hf": 0.6, "Ca": 0.0, "Lu": 0.0}, "threshold_shift_V": 0.473, "largest_force_left_eV_per_angstrom": 0.061, "dopants": {"Ca": {"effective_coordination_number": 4.26, "oxygen_bond_angstrom": 2.34, "share_of_its_oxygens_on_Si": 0.44, "share_of_its_oxygens_on_Hf": 0.44}, "Lu": {"effective_coordination_number": 5.15, "oxygen_bond_angstrom": 2.191, "share_of_its_oxygens_on_Si": 0.27, "share_of_its_oxygens_on_Hf": 0.69}}, "Si_O_Si_bridges": 42, "oxygens_on_one_Si": 12, "O_O_bonds": 0}, "structure_from_the_learned_potentials": {"cell_angstrom": [10.5, 10.5, 29.0], "elements": "O O Si O Si O O O O O Si Si O O O O O O O Si O O Si O O O O O Si O O O O Si O Si O Si O O Si O O O Si O O O Si O Si Si Si Si Si O O O O O O O O O Si Si Si Si O Si O Si Hf O O O Hf Hf O O O O O O Hf Hf O O O O O O O O O O O O O O O Hf Hf O O Hf Hf O O Hf Hf O O O Hf O O Hf Hf Hf O Hf O O O O O Hf O O Hf Hf O Hf O O O O Hf Hf O O Hf Hf Ca Lu O Lu Lu Ca O O O O Lu O O O O O O Lu Lu", "tags": "0001001101111000001110110011010100000101011001001011111111001111100000001122122121212221211112212222221121111222212211221121211222112111121211121111111111111111111", "positions_angstrom": [[3.497, 2.172, 6.252], [4.709, 10.22, 8.579], [0.591, 2.062, 8.614], [7.424, 2.581, 9.147], [2.102, 1.363, 6.262], [1.678, 7.81, 5.154], [0.69, 1.788, 10.163], [3.429, 3.396, 11.451], [9.574, 1.588, 8.27], [8.354, 0.625, 10.606], [7.036, 4.031, 9.703], [9.654, 5.055, 11.31], [5.854, 4.156, 10.79], [1.025, 2.388, 5.596], [9.637, 4.157, 6.345], [4.038, 8.484, 5.806], [7.383, 0.137, 8.221], [5.687, 0.768, 6.412], [4.726, 7.804, 10.864], [4.393, 4.664, 11.294], [10.447, 5.902, 10.141], [10.448, 8.305, 8.887], [4.63, 1.03, 9.586], [8.366, 4.487, 10.508], [1.365, 6.654, 7.534], [8.922, 6.267, 7.965], [8.381, 7.478, 10.305], [2.338, 7.834, 9.81], [2.509, 8.99, 5.912], [9.203, 8.877, 12.426], [2.26, 10.498, 5.387], [3.296, 0.981, 10.504], [4.19, 7.248, 8.182], [8.236, 1.189, 9.089], [9.948, 6.637, 5.619], [6.011, 10.142, 7.553], [7.526, 5.428, 5.925], [3.804, 7.108, 9.75], [5.747, 3.474, 6.326], [7.964, 5.13, 16.447], [4.978, 2.168, 6.866], [9.201, 6.145, 12.431], [10.499, 3.931, 12.093], [4.911, 2.234, 8.509], [9.001, 5.64, 6.473], [6.885, 7.25, 12.501], [5.216, 6.1, 6.286], [1.629, 1.094, 7.81], [0.248, 2.553, 12.92], [0.963, 3.523, 7.973], [5.734, 8.33, 12.007], [9.525, 6.967, 9.291], [6.969, 0.438, 11.501], [3.118, 1.89, 11.88], [8.468, 7.548, 11.975], [3.733, 5.551, 10.098], [4.448, 5.474, 12.669], [1.677, 1.855, 12.618], [6.573, 4.87, 8.379], [2.074, 9.091, 7.464], [8.83, 9.897, 15.806], [5.811, 1.228, 10.699], [9.433, 7.696, 17.55], [4.061, 1.317, 13.032], [9.823, 9.078, 16.74], [6.244, 4.941, 6.772], [4.938, 7.596, 6.814], [1.471, 7.997, 8.46], [6.199, 8.6, 7.086], [1.042, 6.544, 5.935], [1.518, 5.007, 5.652], [0.704, 3.779, 6.371], [9.805, 8.768, 19.785], [4.577, 2.469, 19.666], [6.327, 6.417, 22.031], [9.827, 3.894, 21.841], [6.317, 3.524, 19.786], [8.077, 5.302, 22.323], [8.073, 9.181, 23.777], [8.142, 10.268, 20.157], [6.327, 3.893, 21.839], [7.997, 5.001, 20.101], [2.826, 6.416, 22.033], [6.632, 2.352, 18.03], [4.576, 5.303, 22.323], [1.075, 0.054, 22.309], [8.08, 6.742, 23.843], [8.145, 2.426, 20.002], [9.826, 1.174, 22.023], [4.553, 7.684, 20.02], [6.25, 7.402, 18.107], [1.064, 2.447, 19.996], [3.302, 7.269, 15.195], [4.574, 9.182, 23.781], [4.577, 6.741, 23.846], [1.125, 4.954, 20.11], [6.324, 9.145, 21.828], [4.575, 3.928, 23.792], [9.827, 6.419, 22.021], [4.574, 1.486, 23.838], [9.827, 9.148, 21.825], [6.327, 7.892, 23.414], [6.415, 3.643, 16.359], [4.548, 10.181, 20.061], [2.826, 9.143, 21.827], [7.958, 6.157, 18.262], [9.849, 3.67, 19.768], [4.974, 2.156, 15.978], [7.009, 0.746, 13.097], [1.075, 5.302, 22.322], [9.827, 7.89, 23.408], [1.077, 3.928, 23.794], [1.076, 1.486, 23.84], [4.601, 4.984, 20.238], [2.826, 7.891, 23.414], [2.826, 1.169, 22.022], [8.114, 7.705, 19.812], [2.806, 8.705, 16.341], [9.826, 2.635, 23.421], [6.326, 2.635, 23.419], [1.074, 4.901, 16.345], [1.086, 1.063, 18.566], [8.075, 3.928, 23.796], [1.006, 7.763, 19.626], [2.825, 3.892, 21.838], [3.088, 4.902, 18.174], [6.166, 4.835, 18.221], [4.575, 0.053, 22.307], [1.072, 6.741, 23.843], [6.326, 1.169, 22.025], [8.101, 1.019, 18.535], [2.86, 3.566, 19.695], [8.076, 1.486, 23.842], [2.833, 8.89, 19.733], [9.896, 10.12, 18.131], [0.009, 2.723, 14.538], [1.054, 10.284, 20.196], [1.075, 9.181, 23.78], [4.617, 6.246, 18.618], [8.076, 0.056, 22.308], [6.503, 10.266, 18.173], [7.899, 2.573, 15.514], [6.292, 8.892, 19.653], [2.826, 2.635, 23.417], [0.012, 10.383, 11.175], [9.755, 3.894, 16.208], [5.07, 8.782, 13.405], [5.165, 0.434, 14.392], [4.58, 0.985, 17.86], [3.024, 3.857, 16.037], [9.75, 5.015, 18.29], [9.866, 2.248, 17.978], [0.822, 8.96, 16.168], [4.209, 10.046, 16.073], [8.735, 0.998, 14.4], [9.707, 1.364, 12.62], [6.592, 9.417, 11.221], [2.577, 2.264, 17.914], [2.578, 10.136, 18.134], [3.038, 7.536, 17.99], [5.087, 4.955, 15.642], [1.173, 6.047, 18.128], [4.982, 6.563, 14.266]]}, "structure_after_r2SCAN": {"cell_angstrom": [10.5, 10.5, 29.0], "elements": "O O Si O Si O O O O O Si Si O O O O O O O Si O O Si O O O O O Si O O O O Si O Si O Si O O Si O O O Si O O O Si O Si Si Si Si Si O O O O O O O O O Si Si Si Si O Si O Si Hf O O O Hf Hf O O O O O O Hf Hf O O O O O O O O O O O O O O O Hf Hf O O Hf Hf O O Hf Hf O O O Hf O O Hf Hf Hf O Hf O O O O O Hf O O Hf Hf O Hf O O O O Hf Hf O O Hf Hf Ca Lu O Lu Lu Ca O O O O Lu O O O O O O Lu Lu", "tags": "0001001101111000001110110011010100000101011001001011111111001111100000001122122121212221211112212222221121111222212211221121211222112111121211121111111111111111111", "positions_angstrom": [[3.497, 2.172, 6.252], [4.709, 10.22, 8.579], [0.591, 2.062, 8.614], [7.447, 2.582, 9.182], [2.102, 1.363, 6.262], [1.678, 7.81, 5.154], [0.704, 1.772, 10.16], [3.417, 3.37, 11.41], [9.574, 1.588, 8.27], [8.362, 0.545, 10.564], [7.044, 4.037, 9.698], [9.676, 5.04, 11.299], [5.847, 4.111, 10.764], [1.025, 2.388, 5.596], [9.637, 4.157, 6.345], [4.038, 8.484, 5.806], [7.383, 0.137, 8.221], [5.687, 0.768, 6.412], [4.724, 7.73, 10.852], [4.39, 4.627, 11.244], [10.468, 5.879, 10.124], [10.448, 8.305, 8.887], [4.641, 1.023, 9.57], [8.35, 4.526, 10.526], [1.365, 6.654, 7.534], [8.922, 6.267, 7.965], [8.435, 7.488, 10.326], [2.328, 7.819, 9.814], [2.509, 8.99, 5.912], [9.183, 8.889, 12.482], [2.26, 10.498, 5.387], [3.314, 0.946, 10.49], [4.19, 7.248, 8.182], [8.236, 1.189, 9.089], [9.948, 6.637, 5.619], [6.011, 10.142, 7.553], [7.526, 5.428, 5.925], [3.785, 7.075, 9.732], [5.747, 3.474, 6.326], [8.083, 4.861, 16.271], [4.978, 2.168, 6.866], [9.269, 6.147, 12.428], [10.489, 3.878, 12.07], [4.911, 2.234, 8.509], [9.001, 5.64, 6.473], [6.922, 7.208, 12.479], [5.216, 6.1, 6.286], [1.629, 1.094, 7.81], [0.27, 2.445, 12.79], [0.963, 3.523, 7.973], [5.752, 8.267, 11.954], [9.542, 6.949, 9.285], [6.978, 0.35, 11.432], [3.156, 1.861, 11.85], [8.508, 7.537, 11.991], [3.706, 5.514, 10.066], [4.503, 5.41, 12.628], [1.737, 1.81, 12.6], [6.573, 4.87, 8.379], [2.074, 9.091, 7.464], [8.863, 9.641, 15.726], [5.828, 1.184, 10.678], [9.569, 7.41, 17.371], [4.125, 1.329, 13.002], [9.926, 8.807, 16.572], [6.244, 4.941, 6.772], [4.938, 7.596, 6.814], [1.471, 7.997, 8.46], [6.199, 8.6, 7.086], [1.042, 6.544, 5.935], [1.518, 5.007, 5.652], [0.704, 3.779, 6.371], [9.936, 8.414, 19.588], [4.707, 2.118, 19.497], [6.459, 5.997, 21.847], [9.959, 3.474, 21.657], [6.451, 3.164, 19.605], [8.209, 4.881, 22.139], [8.205, 8.76, 23.593], [8.273, 9.892, 19.962], [6.459, 3.472, 21.655], [8.13, 4.617, 19.939], [2.959, 5.996, 21.849], [6.768, 2.031, 17.851], [4.708, 4.882, 22.139], [1.207, -0.366, 22.125], [8.212, 6.322, 23.659], [8.275, 2.046, 19.827], [9.958, 0.753, 21.839], [4.681, 7.313, 19.822], [6.382, 7.076, 17.912], [1.19, 2.077, 19.859], [3.438, 7.052, 15.047], [4.706, 8.761, 23.597], [4.709, 6.321, 23.662], [1.267, 4.576, 19.924], [6.456, 8.724, 21.644], [4.707, 3.508, 23.608], [9.959, 5.999, 21.837], [4.707, 1.066, 23.654], [9.959, 8.727, 21.642], [6.46, 7.471, 23.23], [6.522, 3.368, 16.209], [4.676, 9.809, 19.9], [2.959, 8.722, 21.643], [8.09, 5.828, 18.103], [9.972, 3.304, 19.585], [5.026, 1.955, 15.877], [7.05, 0.622, 13.028], [1.208, 4.882, 22.138], [9.959, 7.469, 23.224], [1.209, 3.508, 23.61], [1.208, 1.065, 23.656], [4.727, 4.625, 20.044], [2.959, 7.47, 23.23], [2.958, 0.748, 21.838], [8.248, 7.335, 19.638], [2.896, 8.468, 16.174], [9.959, 2.215, 23.237], [6.458, 2.214, 23.236], [1.179, 4.613, 16.163], [1.209, 0.729, 18.419], [8.207, 3.507, 23.612], [1.134, 7.406, 19.445], [2.957, 3.472, 21.654], [3.221, 4.566, 17.979], [6.319, 4.512, 18.066], [4.707, -0.368, 22.123], [1.204, 6.32, 23.659], [6.458, 0.749, 21.841], [8.216, 0.67, 18.34], [2.988, 3.213, 19.502], [8.208, 1.065, 23.658], [2.963, 8.526, 19.549], [10.037, 9.811, 17.972], [0.038, 2.493, 14.414], [1.177, 9.909, 20.025], [1.207, 8.76, 23.596], [4.746, 5.9, 18.405], [8.208, -0.365, 22.124], [6.607, 9.94, 18.016], [7.973, 2.254, 15.384], [6.421, 8.534, 19.463], [2.958, 2.214, 23.233], [0.03, 10.277, 11.009], [9.852, 3.604, 16.084], [5.109, 8.738, 13.348], [5.226, 0.312, 14.292], [4.684, 0.678, 17.717], [3.141, 3.595, 15.802], [9.874, 4.702, 18.142], [9.998, 1.932, 17.819], [0.912, 8.76, 15.954], [4.299, 9.814, 15.94], [8.852, 0.701, 14.228], [9.77, 1.241, 12.452], [6.593, 9.337, 11.129], [2.687, 1.939, 17.765], [2.706, 9.816, 17.99], [3.162, 7.229, 17.79], [5.204, 4.757, 15.56], [1.32, 5.708, 17.96], [5.187, 6.415, 14.213]]}, "run_times": ["melt and quench of 2 cells with the learned potential PET-MAD, 64 runs (163 atoms): 2,431 to 6,362 s each on 4 vCPUs (AMD EPYC, Intel Xeon).", "r²SCAN relaxation, 128 runs (163 atoms): 152 to 1,458 s each on 16 vCPUs (AMD EPYC, Intel Xeon).", "HSE06 single point, 4 runs (163 atoms): 861 to 1,273 s each on 16 vCPUs (AMD EPYC, Intel Xeon)."]}